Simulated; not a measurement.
{"subject": "β-Ga₂O₃ with P on 1.67% of the Ga sites (6.3×10²⁰ cm⁻³)", "series": ["Dopants on 1.67% of the Ga sites of β-Ga₂O₃ (6.3×10²⁰ cm⁻³)", "P on Ga in β-Ga₂O₃"], "host": {"name": "β-Ga₂O₃", "space_group": "C2/m", "conventional_vectors_ang": {"a": [12.256, 0.0, 0.005], "b": [0.0, 3.04, 0.0], "c": [-1.389, 0.0, 5.641]}, "about": "Its lattice was relaxed beforehand in our DFT code, with r²SCAN.", "conduction_edge_at": "Γ", "valence_edge_at": "a point 0.70 Å⁻¹ from Γ"}, "cell": {"about": "One neutral dopant in a periodic cell with the undoped lattice, so the dopants form an ordered array, all of them substitutional, with no pairs, clusters or compensating defects. It doesn't show whether so much can be dissolved, or how much of it would be active in a real sample. In particular, one neutral dopant can't form a negative DX centre by taking another's electron.", "formula": "Ga59O90P", "nearest_dopants_apart_ang": 12.1, "vectors_ang": [[7.517, 7.599, -5.638], [7.517, -7.599, -5.638], [-10.868, 0.0, -5.646]]}, "structure": {"method": "r²SCAN in VASP 6.6.1 (our patched build), on a k-mesh of 3×3×3, through Γ, with our own optimiser. PBEsol first relaxed 12 starts with no symmetry in a cell of 60 atoms: the dopant on each of the 2 distinct sites, and on the best one or two, with its neighbours moved out or in, with a bond broken in either of two ways, and shaken. r²SCAN then relaxed the lowest few there, each with the symmetry that it nearly had, and the best once more with no symmetry and a bond stretched. That search was repeated in a cell of 30 atoms, where free electrons cost more, and its best form, if new, was tried too. The lowest, and up to five others that might be lower at this concentration, were then relaxed in this cell. A form with less symmetry is taken only if it's lower by about 0.03 eV. In r²SCAN, a dopant whose valence differs from the replaced atom's began with a moment, and unless one is given lost it, or was lower without it. A hybrid's own relaxation, which wasn't run, might trap a carrier that this leaves free.", "known_error": "The search can miss a lower form for a dopant with two or more spare electrons. ", "site": "Ga 4i, beside 4 O", "point_group": "m", "keeps_the_site's_symmetry": true, "dopant's_move_ang": 0.04, "bonds_ang": ["O 1.548", "O 1.549", "O 1.567", "O 1.567"], "the_replaced_atom's_bonds_ang": ["O 1.836", "O 1.841", "O 1.841", "O 1.869"], "atoms_near_the_dopant_ang": ["P 0.000 0.000 0.000", "O 0.432 0.000 1.487", "O 1.151 0.000 -1.038", "O -0.857 1.287 -0.253", "O -0.857 -1.287 -0.253", "Ga 0.034 3.017 -0.033", "Ga 0.034 -3.017 -0.033", "O 2.849 1.528 0.510", "O 2.849 -1.528 0.510", "Ga 3.240 0.000 -0.604", "O -3.278 0.000 0.497", "Ga 0.065 1.577 2.947", "Ga 0.065 -1.577 2.947", "O -0.416 -1.528 -3.019", "O -0.416 1.528 -3.019", "O -2.746 0.000 -2.038", "Ga -3.002 -1.496 -0.679", "Ga -3.002 1.496 -0.679", "O -1.798 -1.508 2.531", "O -1.798 1.508 2.531", "O 0.437 3.031 1.742", "O 0.437 -3.031 1.742", "Ga 1.493 -1.602 -2.818", "Ga 1.493 1.602 -2.818", "O 1.313 3.025 -1.371", "O 1.313 -3.025 -1.371", "Ga -1.401 0.000 -3.358", "Ga -2.832 0.000 2.284", "O 3.316 -1.469 -2.042", "O 3.316 1.469 -2.042"], "other_forms": [{"energy_over_it_eV": 0.45, "site": "Ga 4i, beside 4 O", "point_group": "m", "keeps_the_site's_symmetry": true, "dopant's_move_ang": 0.28, "bonds_ang": ["O 1.624", "O 1.680", "O 1.680", "O 2.350"]}]}, "lattice_strain": {"method": "r²SCAN in VASP 6.6.1 (our patched build): the doped cell's stress, less the undoped cell's and corrected for the plane waves' cutoff and the forces left on its atoms, over the host's stiffness. This is the strain that would free the cell, to first order, averaged over the dopant's orientations. It includes the free carriers' own effect. The bands below are at the undoped lattice, and the gap's further change is the undoped host's under this strain, in r²SCAN.", "known_error": "Against measured lattices, for 17 dopants in Si, Ge, diamond, GaAs, GaSb and two oxides, the median error in the strain over the dopants' density was 0.25 Å³, or 9%, with every sign right, which passed our check. In those oxides, Nb's in SrTiO₃ was 1% too large, and Sn's in In₂O₃ 37% too small. It has no layered host.", "mean_linear_strain_percent": 0.217, "by_axis_percent": {"along a": 0.485, "along b": 0.06, "normal to a and b": 0.105}, "linear_strain_over_the_dopants'_density_ang3": 3.42, "gap's_further_change_eV": -0.052}, "bands": {"method": "Each method is a self-consistent run in VASP 6.6.1 (our patched build) on the structure above, with a Gaussian smearing of 0.08 eV and no spin–orbit coupling. Our own script unfolds its orbitals by projecting them on the host's Bloch states. A doped cell's band edge is where most of the weight of the host's edge state has gone, so the dopant's own states may lie in the gap beyond it. Where the dopant splits degenerate states, an edge or valley is the mean of those that fold onto one k-point of the cell. Changes are from the same cell with no dopant, and an edge's own shift is against the mean potential at the cores of the host's atoms beyond the dopant's neighbours. A share on an atom is that of the weight within all the atoms' spheres. Carriers count as free where over half of their orbital (or 35%, if that gives a whole number of them) lies on the host's few states nearest the edge, or nearly all on its nearest dozen, and the edge itself holds some. Two filled orbitals that share one such state evenly count as one. The plane waves reach 430 eV, with the PAW files Ga_d_GW, O_GW and P_GW. The undoped host's Fermi surface for that many carriers comes from fine k-meshes of its primitive cell, in the same method, at 0 K, and gives the rigid bands' values. The unfolded band's shift and slope at one pair of k-points then give the values with the dopant, and those with the same carriers in a uniform background in its place. Those points lie away from the array's Bragg planes, on HSE06's surface for the nearest of 0.5, 1, 2 or 3 carriers in the cell. An ordered array also slows an orbital just by mixing in the host's states that it folds nearby, as a random alloy wouldn't. So the slope is divided by that which the same mixture of up to 14 of the nearest would have in the rigid bands. The Fermi level and the edges keep the array's repulsion between those states, except among nearly level ones, whose mean is taken. The optical mass is ne²/ε₀ωp², with ωp unscreened, so a measured plasma edge lies lower by about √ε∞. It has no enhancement by phonons. None of these functionals has the carriers' dynamical screening, which narrows a real doped crystal's gap, and only the hybrid has part of their exchange. The absorption edge is the lowest vertical transition that the carriers don't block, whether or not it's allowed, with no excitons or band tails. The band that holds no carriers is taken to shift as its edge does. The array folds host states near the conduction edge onto each other, and the dopant's self-consistent potential mixes them. The scattering potential is the root-mean-square matrix element between those that first become nearly level, about 0.92 eV from the edge and 0.56 Å⁻¹ apart, times the cell's volume. Where a second band is nearly level at the same wavevector, the mean includes the element with it too, which may be zero by symmetry. In the Born approximation the rate of scattering between them goes as its square. It isn't a mobility, and says nothing of scattering between other states. It's left out where the dopant mixes them strongly with further levels.", "known_error": "The masses missed our check against measured plasma energies: for 10 pairs of host and dopant, HSE06's median error was 32%, and the meta-GGAs' 19 to 34%. In HSE06, Mo in In₂O₃ got no mass, and counts as a miss. P in Ge was within 1%, Sn in In₂O₃ about 10% too light, C in GaAs 45% too heavy, and Nb in SrTiO₃ 65% too light. Two labs' masses for Al in ZnO themselves differ by a factor of 1.8. The rise of the absorption edge, or of the Fermi level over the valence edge, missed our check: for 10 donors in oxides and GaN, HSE06's was always above the measured one, by a median of 0.24 eV, or 82%, and the meta-GGAs' by 0.23 to 0.29 eV. It had the right order in 39 of the 41 pairs of one lab's samples that differ by over 0.05 eV. The gap's narrowing by carriers missed our check: for Si in β-Ga₂O₃ and Zn in GaAs, HSE06 gave only about 12% of that inferred from measurements, and the meta-GGAs about 5%. In our tests on F in ZnO and Al in Si, a cutoff of 620 eV with finer grids moved the meta-GGAs' change of gap, Fermi level and mass by at most 1%. For Al in 54 atoms of Si, a finer k-mesh moved HSE06's by 3%, 1% and under 1%. The array's shape matters. For 147 dopants in two shapes of cell, scaled to one concentration, r²SCAN's change of gap differed by a median of 0.012 eV (28% of it), and for one in ten by over 0.04 eV, or more than its own size. Between two shapes of cell, for 120 donors and acceptors in r²SCAN, the dopant's effect on the Fermi level differed by a median of 0.006 eV (2% of its depth), and for one in ten by over 0.04 eV (9%). Its effect on the mass differed by under 4% of the mass for nine in ten.", "r²SCAN, a meta-GGA": {"k_mesh": "3×3×3, through Γ", "spin": "It was run without spin.", "outcome": "Each dopant gives 2 free electrons to the host's conduction band, or 1.3×10²¹ cm⁻³.", "undoped_gap_eV": 2.964, "gap_change_eV": -0.048, "conduction_edge": {"shift_eV": -0.071, "weight_kept_percent": 99, "on_the_dopant_percent": 0.5}, "valence_edge": {"shift_eV": -0.024, "weight_kept_percent": 94, "on_the_dopant_percent": 0.0}, "free_electrons": {"with_the_dopant": {"fermi_level_above_the_conduction_edge_eV": 1.204, "fermi_level_above_the_valence_edge_eV": 4.12, "absorption_edge's_rise_eV": 1.159, "optical_mass_in_electron_masses": 0.46, "unscreened_plasma_energy_eV": 1.95}, "undoped_in_a_uniform_background": {"gap_change_eV": -0.016, "fermi_level_above_the_conduction_edge_eV": 1.216, "absorption_edge's_rise_eV": 1.204, "optical_mass_in_electron_masses": 0.456, "unscreened_plasma_energy_eV": 1.96}, "undoped_with_rigid_bands": {"fermi_level_above_the_conduction_edge_eV": 1.212, "absorption_edge's_rise_eV": 1.216, "optical_mass_in_electron_masses": 0.456, "optical_mass_by_axis": {"along a": 0.469, "along b": 0.453, "normal to a and b": 0.447}, "unscreened_plasma_energy_eV": 1.96, "states_at_the_fermi_level_per_eV_cm3": 2e+21}, "rigid_bands'_change_with_spin_orbit_coupling": {"fermi_level's_depth_eV": 0.0, "optical_mass_percent": 0}}, "band_at_the_fermi_surface": {"slope_over_the_undoped_band's": 0.99, "with_only_the_seven_nearest_put_down_to_the_array": 0.99, "with_the_array's_own_slowing": 0.99, "weight_kept_percent": 98, "on_the_dopant_percent": 0.4, "on_the_replaced_atom_when_undoped_percent": 0.8}, "scattering_potential_for_electrons_eV_ang3": 11.0}, "TASK, a meta-GGA made for band gaps": {"k_mesh": "3×3×3, through Γ", "spin": "It was run without spin.", "outcome": "Each dopant gives 2 free electrons to the host's conduction band, or 1.3×10²¹ cm⁻³.", "undoped_gap_eV": 4.06, "gap_change_eV": -0.077, "conduction_edge": {"shift_eV": -0.098, "weight_kept_percent": 99, "on_the_dopant_percent": 0.5}, "valence_edge": {"shift_eV": -0.021, "weight_kept_percent": 93, "on_the_dopant_percent": 0.0}, "free_electrons": {"with_the_dopant": {"fermi_level_above_the_conduction_edge_eV": 1.131, "fermi_level_above_the_valence_edge_eV": 5.114, "absorption_edge's_rise_eV": 1.059, "optical_mass_in_electron_masses": 0.468, "unscreened_plasma_energy_eV": 1.93}, "undoped_in_a_uniform_background": {"gap_change_eV": -0.045, "fermi_level_above_the_conduction_edge_eV": 1.142, "absorption_edge's_rise_eV": 1.103, "optical_mass_in_electron_masses": 0.465, "unscreened_plasma_energy_eV": 1.94}, "undoped_with_rigid_bands": {"fermi_level_above_the_conduction_edge_eV": 1.135, "absorption_edge's_rise_eV": 1.141, "optical_mass_in_electron_masses": 0.466, "optical_mass_by_axis": {"along a": 0.487, "along b": 0.459, "normal to a and b": 0.454}, "unscreened_plasma_energy_eV": 1.94, "states_at_the_fermi_level_per_eV_cm3": 2.1e+21}}, "band_at_the_fermi_surface": {"slope_over_the_undoped_band's": 1.0, "with_only_the_seven_nearest_put_down_to_the_array": 0.99, "with_the_array's_own_slowing": 0.99, "weight_kept_percent": 98, "on_the_dopant_percent": 0.4, "on_the_replaced_atom_when_undoped_percent": 0.8}, "scattering_potential_for_electrons_eV_ang3": 8.0}, "LAK, a meta-GGA made for gaps and bonding": {"k_mesh": "3×3×3, through Γ", "spin": "It was run without spin.", "outcome": "Each dopant gives 2 free electrons to the host's conduction band, or 1.3×10²¹ cm⁻³.", "undoped_gap_eV": 3.245, "gap_change_eV": -0.047, "conduction_edge": {"shift_eV": -0.07, "weight_kept_percent": 99, "on_the_dopant_percent": 0.5}, "valence_edge": {"shift_eV": -0.022, "weight_kept_percent": 94, "on_the_dopant_percent": 0.0}, "free_electrons": {"with_the_dopant": {"fermi_level_above_the_conduction_edge_eV": 1.183, "fermi_level_above_the_valence_edge_eV": 4.381, "absorption_edge's_rise_eV": 1.139, "optical_mass_in_electron_masses": 0.46, "unscreened_plasma_energy_eV": 1.95}, "undoped_in_a_uniform_background": {"gap_change_eV": -0.007, "fermi_level_above_the_conduction_edge_eV": 1.194, "absorption_edge's_rise_eV": 1.191, "optical_mass_in_electron_masses": 0.456, "unscreened_plasma_energy_eV": 1.96}, "undoped_with_rigid_bands": {"fermi_level_above_the_conduction_edge_eV": 1.192, "absorption_edge's_rise_eV": 1.195, "optical_mass_in_electron_masses": 0.456, "optical_mass_by_axis": {"along a": 0.468, "along b": 0.453, "normal to a and b": 0.448}, "unscreened_plasma_energy_eV": 1.96, "states_at_the_fermi_level_per_eV_cm3": 2e+21}}, "band_at_the_fermi_surface": {"slope_over_the_undoped_band's": 0.99, "with_only_the_seven_nearest_put_down_to_the_array": 0.99, "with_the_array's_own_slowing": 0.99, "weight_kept_percent": 98, "on_the_dopant_percent": 0.5, "on_the_replaced_atom_when_undoped_percent": 0.8}, "scattering_potential_for_electrons_eV_ang3": 9.0}, "no_result": {"HSE06": "It wasn't run in this cell."}, "agreement": "The methods agree on the number of free carriers. At the undoped lattice the gap narrows in r²SCAN, TASK and LAK. Against the rigid bands', the optical mass changes by no more than 8% in r²SCAN, TASK and LAK."}, "run_times": ["PBEsol relaxation of a doped cell in VASP, 24 runs (30 to 60 atoms): 67 to 1,062 s each on 8 vCPUs (AMD EPYC, Intel Xeon).", "r²SCAN relaxation of a doped cell in VASP, 13 runs (30 to 150 atoms): 608 to 11,259 s each on 32 vCPUs (AMD EPYC, Intel Xeon).", "r²SCAN relaxation of a doped cell in VASP, 3 runs (30 atoms): 1,233 to 1,294 s each on 16 vCPUs (AMD EPYC, Intel Xeon).", "r²SCAN bands of the doped cell in VASP (150 atoms): 5,192 s on 32 vCPUs (AMD EPYC).", "r²SCAN bands of the undoped cell in VASP (150 atoms): 2,979 s on 32 vCPUs (AMD EPYC).", "r²SCAN bands of the undoped cell with carriers in a uniform background in VASP (150 atoms): 2,946 s on 32 vCPUs (AMD EPYC).", "TASK bands of the doped cell in VASP (150 atoms): 3,073 s on 32 vCPUs (AMD EPYC).", "TASK bands of the undoped cell in VASP (150 atoms): 3,072 s on 32 vCPUs (Intel Xeon).", "TASK bands of the undoped cell with carriers in a uniform background in VASP (150 atoms): 3,301 s on 32 vCPUs (AMD EPYC).", "LAK bands of the doped cell in VASP (150 atoms): 2,195 s on 32 vCPUs (Intel Xeon).", "LAK bands of the undoped cell in VASP (150 atoms): 3,096 s on 32 vCPUs (AMD EPYC).", "LAK bands of the undoped cell with carriers in a uniform background in VASP (150 atoms): 2,234 s on 32 vCPUs (Intel Xeon).", "r²SCAN stress of the doped cell in VASP (150 atoms): 3,994 s on 32 vCPUs (AMD EPYC).", "r²SCAN stress of the undoped cell in VASP (150 atoms): 4,655 s on 32 vCPUs (AMD EPYC)."]}